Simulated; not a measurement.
{"material": "amorphous In₆₀Ge₂₆Sn₁₄ oxide", "nominal_atomic_percent": {"Ge": 9.63, "In": 22.22, "O": 62.96, "Sn": 5.19}, "how_its_cells_were_made": "The learned potential PET-MAD-S 1.6 cooled 6 melts of about 99 atoms (starting temperature 3300 to 3800 K) at 73 to 83 K/ps, with its pressure corrected to DFT's, to 45% of their starting temperature, and then to 300 K in a few ps. VASP, in r²SCAN+rVV10 without spin, then relaxed each glass's atoms and volume at 0 K. Springs kept the hot anions from pairing. So fast a quench leaves more disorder than a real glass has, and the composition may really crystallise or unmix.", "cell": "Number 3 of 6. One cell's values scatter about the glass's.", "atoms_in_the_cell": {"Ge": 10, "In": 22, "O": 63, "Sn": 5}, "structure": {"method": "A learned potential's quench, last relaxed in r²SCAN+rVV10 by our DFT code.", "cubic_cell_side_angstrom": 10.962, "positions_angstrom": {"Ge": [[4.65, 0.69, 0.49], [2.23, 2.99, 0.34], [6.99, 9.71, 3.84], [10.29, 5.45, 8.43], [4.3, 10.91, 8.15], [10.12, 10.51, 9.13], [7.38, 1.93, 1.17], [3.11, 2.07, 6.38], [9.21, 0.61, 4.98], [4.1, 9.7, 4.99]], "In": [[3.91, 8.64, 2.01], [6.72, 7.12, 1.02], [3.82, 6.22, 0.01], [0.86, 7.24, 0.47], [10.43, 2.0, 2.29], [1.96, 8.55, 8.67], [0.7, 9.38, 3.61], [6.35, 4.34, 9.73], [1.09, 10.82, 6.53], [9.05, 9.82, 1.29], [2.6, 4.97, 8.36], [7.45, 9.83, 7.24], [4.15, 4.88, 5.23], [9.24, 2.51, 8.28], [7.96, 4.97, 6.45], [9.36, 4.99, 0.42], [4.95, 7.26, 7.61], [8.35, 7.61, 9.32], [7.69, 4.32, 3.34], [6.34, 7.06, 4.64], [1.47, 6.8, 5.78], [6.52, 2.06, 6.39]], "O": [[7.95, 0.28, 3.8], [1.8, 1.54, 5.28], [2.25, 6.72, 9.66], [8.85, 0.94, 1.36], [2.58, 7.05, 1.68], [4.84, 0.35, 9.79], [8.9, 6.3, 7.76], [8.27, 6.08, 1.98], [0.78, 5.93, 7.6], [3.46, 10.64, 1.31], [7.26, 3.42, 7.92], [1.57, 1.45, 10.7], [5.84, 0.25, 7.31], [8.27, 0.75, 6.46], [1.53, 8.71, 6.63], [7.24, 2.72, 10.6], [9.94, 4.1, 6.94], [4.64, 2.82, 5.93], [0.03, 7.58, 4.46], [4.68, 8.17, 5.59], [7.64, 5.86, 10.33], [6.23, 0.51, 1.2], [8.44, 8.83, 3.03], [5.64, 5.24, 3.57], [3.43, 10.78, 6.2], [0.54, 0.09, 2.32], [3.92, 9.19, 8.34], [6.43, 2.83, 2.44], [2.83, 9.33, 3.77], [3.23, 1.4, 8.01], [6.65, 8.21, 8.24], [4.95, 7.92, 0.36], [8.34, 6.08, 4.54], [0.02, 5.75, 1.9], [8.93, 3.44, 1.82], [7.94, 8.57, 0.14], [5.98, 5.8, 6.29], [10.32, 6.6, 10.02], [3.36, 3.64, 3.58], [10.02, 2.05, 4.35], [0.41, 4.47, 4.39], [1.94, 8.97, 10.78], [1.1, 3.14, 1.77], [2.96, 4.58, 1.18], [2.65, 6.09, 4.23], [2.21, 3.63, 6.68], [10.52, 10.13, 10.8], [10.69, 8.41, 1.91], [9.25, 9.26, 8.25], [5.41, 10.57, 4.18], [5.54, 5.09, 0.77], [0.83, 10.44, 8.57], [9.95, 4.07, 9.55], [5.94, 8.31, 2.93], [4.69, 5.46, 9.07], [7.58, 3.35, 5.16], [10.5, 10.37, 5.11], [10.79, 1.6, 7.04], [3.32, 6.17, 6.81], [1.91, 3.86, 9.86], [7.34, 8.88, 5.38], [4.01, 2.36, 0.76], [8.96, 0.81, 9.28]], "Sn": [[1.44, 10.69, 0.56], [1.72, 4.88, 2.89], [0.35, 3.07, 5.76], [9.62, 7.04, 3.15], [4.73, 3.9, 2.16]]}}, "density": {"method": "The volume that VASP's r²SCAN+rVV10 gave after the learned potential's quench.", "known_error": "It was 4% from the measured density (root mean square) in 45 oxide glasses and dense films.", "g_per_cm3": 6.12}, "thermal_conductivity": {"method": "Calculated by the harmonic theory of Allen and Feldman, in r²SCAN+rVV10 without spin, by our plane-wave PAW DFT code. That relaxed the cell's atoms again at its volume, to 0.003 eV/Å, and found its force constants by perturbation theory, at 500 eV and Γ. They were interpolated to 4×4×4 wavevectors, with the long-ranged forces of the Born charges. A mode's diffusivity sums its couplings to the others by the heat flux, and we gave that sum's delta function a Gaussian's standard deviation of 1.1 meV, which is four spacings of the lower half of the modes. The modes have Bose–Einstein statistics, and the structure is frozen at every temperature. Anharmonicity, the long free paths of sound waves, any electrons' heat and a film's interfaces are left out.", "known_error": "It usually reads low, and it failed its check on films. For about 55 bulk oxide glasses at room temperature, it gave a median 0.8 of the measured value, and 0.65 to 1.1 for eight in ten. About a quarter of those were measured as diffusivities, which we multiplied by our own heat capacities. For 19 oxide and nitride films the median was 0.8 too, but that range was 0.5 to 1.6, and it predicted the changes between one laboratory's films no better than assuming none. In–Zn and In–Ga–Zn oxides read 0.45 to 0.75, and no oxide of Hf or Zr could be checked. Other temperatures are nearly unchecked, and the cold values can be much lower still, as Si₃N₄'s was at 100 K.", "at_300_k_w_per_m_k": 0.722, "along_x_y_and_z_at_300_k_w_per_m_k": [0.766, 0.697, 0.702], "by_temperature_w_per_m_k": {"100 K": 0.414, "150 K": 0.538, "200 K": 0.623, "250 K": 0.681, "300 K": 0.722, "400 K": 0.771, "500 K": 0.798, "600 K": 0.814}}, "dielectric_response": {"method": "Perturbation theory in r²SCAN+rVV10 by our DFT code, on a shifted 2×2×2 mesh, with the ions' part from the harmonic modes at Γ. One soft mode can dominate that part in a cell.", "known_error": "These weren't themselves checked against measurements. In 356 oxide cells both constants were a median 2% above those of a method in VASP, whose static constant erred by about 25% against measured oxides. That one was 1.6 to 1.8 times too high for five of nine films with much La or Zr, and only 0.4 to 0.6 of the four highest measured constants, those of Nb₂O₅, SrTa₂O₆, LaLuO₃ and a bismuth borate.", "electronic_dielectric_constant": 3.99, "static_dielectric_constant": 13.4, "mean_born_charges_e": {"Ge": 3.58, "In": 3.26, "O": -2.03, "Sn": 4.0}}, "run_times": ["r²SCAN+rVV10 relaxation, perturbation theory with a field and Allen–Feldman sums in our DFT code (100 atoms): 745 s on 16 vCPUs (AMD EPYC)."]}